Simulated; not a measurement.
{"step": "Ru(Me-amd)2(CO)2* + H* → Ru(Me-amd)(CO)2* + HMe-amd*", "covered_by": "H*, 22 in the cell, or 13.6 a nm²", "abbreviations": {"HMe-amd": "N,N'-dimethylacetamidine, C4H10N2", "Me-amd": "N,N'-dimethylacetamidinate, C4H9N2"}, "face": "RuAl(100)", "about": "Part of a network of reactions for the thermal atomic layer deposition of RuAl on itself. The slab was cut from the crystal at rev-vdW-DF2's lattice (a = 2.993 Å), and is 8.8 Å thick, with its lowest 57% of atoms held and Al outermost. In rev-vdW-DF2 it had the lowest surface energy of 8 endings of 5 low-index faces that aren't polar, each in its smallest cell, at chemical potentials midway between those of the film's equilibria with its two neighbouring solids. In rev-vdW-DF2's tests of this slab with Cl, CO and an adatom, a finer k-mesh than the energies' moved an energy of adsorption by up to 0.02 eV (0.9%), a wider cell (where the site was the same) by 0.02 eV (0.9%), and more held layers by 0.02 eV (1.2%), where the percentages are of those energies' mean size.", "method": "Plane-wave PAW DFT in our DFT code. rev-vdW-DF2 made the structures and vibrations, from starts that learned potentials proposed, and r²SCAN+rVV10, optB88-vdW and RPBE are single points on those structures. optB88-vdW is close kin to rev-vdW-DF2, so their agreement shows little. RPBE has no dispersion, so it binds large fragments too weakly, to the slab and to each other. A star marks what is adsorbed. Energies are electronic, with no zero-point energy unless they say so. PET-MAD ran with D3 dispersion. The slab is Al72Ru54, with its lowest 72 atoms held, in a cell of 1.61 nm² by 30 Å, with a dipole correction. Its k-mesh is 2×2 shifted for structures and 3×3 for energies, which are extrapolated from a Gaussian smearing of 0.2 eV. Each energy had a search for lower electronic states. rev-vdW-DF2's also tested for a magnet, and the other methods have spin only where it found one. In a bond or a structure the slab's atoms are marked (s) and the layer's (l), and z is from the slab's highest atom under the layer alone. Atoms count as bonded within 1.22 times the sum of their covalent radii plus 0.1 Å, and hollows of different stacking aren't told apart. Wavenumbers are with the slab held still, so by the reduced mass the stretch of a bond to one of its atoms is too low, by up to about half where that atom is much the lighter. The layer is held still too, so the stretch of a heavy atom's bond to one of its light atoms can be several times too low. The layer's copies are spectators, and whatever the equation names is added to them. Every structure has that same count, which stay whole on the slab but are arranged anew, and its energy is taken against the layer alone, as its own search arranged it, which needn't be the lowest way. What is added can squeeze the spectators into the rest of a small cell, which can cost more than on a wide face at this coverage. Only a metal atom that is added, bare or in a complex, may bond to spectators, and not if one of its ligands is their like. Any other bond to one counts as another species, and so as another step. Whether such a layer would form, or last at a process's temperature, isn't tested here. Each reactant and product is at its lowest found, in a cell of its own with the whole layer. But Ru(Me-amd)2(CO)2* was sought by landing the free molecule, so a lower form may lie behind a barrier. A path may pass through such a form, and the values still count from the given one.", "the_layer_alone_in_rev-vdW-DF2": {"copies_by_their_bonds": {"H to 1 Ru": 13, "H to 1 Al": 9}}, "search": "The learned potential PET-MAD began 64 scans, and refined the lowest. Another search began from a low pose of Ru(Me-amd)2(CO)2* that DFT had relaxed. DFT tried only the lowest few paths, and a lower one may exist. Moves between sites, of the spectators too, are taken to be faster than the step.", "known_errors": ["Against 15 barriers of small molecules on Ru, Rh, Ir and NiAl, derived from measurements (three are those of functionals that match molecular beams, one of them RPBE), the mean absolute error was 0.41 eV (46% of the mean size) in rev-vdW-DF2, 0.50 (55%) in r²SCAN+rVV10, 0.35 (39%) in optB88-vdW and 0.16 (18%) in RPBE. On average rev-vdW-DF2 put the 7 from the gas 0.56 eV (77%) too low, the 5 splittings on the surface 0.29 eV (31%) too low and the 3 recombinations 0.28 eV (22%) too high. In rev-vdW-DF2, 29 differences between them of over 0.2 eV (0.87 on average) were 58% off, and 86% had the right sign. So rev-vdW-DF2 missed our pass mark (0.2 eV and 25%, with differences under 50% off and 85% right in sign). RPBE met it. Trends between faces are barely tested. No measured case had a halogen, a precursor or a large ligand, or was on Mo or a silicide.", "In all 26 whole reactions that were checked against tabulated enthalpies (of metal halides, carbonyls and RuO₄), all four methods put the way from the gaseous precursor to the film too far uphill, by a mean 1.6 to 1.9 eV a molecule (47% to 57% of the mean size). Their spread doesn't show this error, and how it's shared among the steps is unknown.", "That check is of clean faces. Among spectators only two values were checked, water's binding among O on Ru and CO's barrier to burning among O on Rh (with 0.44 of a layer, against the measured 0.5), and the mean absolute error was 0.18 eV (20% of the mean size) in rev-vdW-DF2, 0.33 (37%) in r²SCAN+rVV10, 0.18 (21%) in optB88-vdW and 0.27 (30%) in RPBE. These are too few for a pass.", "A lower arrangement may exist. A fragment that is no step's reactant has seldom had such a start.", "Of 161 random states and tops on covered faces, a search twice as long from another seed found one lower by over 0.1 eV for 29 (18%), by 1.12 eV at most, and only a higher one for 25. It found one for 1 of the 2 that had none.", "In 14 random cases with no spin in the narrower cells, VASP's r²SCAN+rVV10 gave the saddles' heights over their two ends within 0.008 eV of this program's on average (1.0% of their mean size), and 0.04 eV at worst."], "outcome": "The top is a saddle that was converged on DFT's forces, with a negative curvature along its mode. DFT relaxations from its two sides gave the structures before and after it. Those could stop at 0.05 eV/Å, so either may be a shelf and no true minimum. It's the highest point of a path of several stages, not all of which DFT followed. The reactants are still whole on both sides of this saddle, so it only changes how they're bound. ", "top_above_the_reactants_eV": {"covered": {"r²SCAN+rVV10": 0.89, "optB88-vdW": 0.91, "RPBE": 0.65}}, "rates": {"about": "By transition-state theory, at kT/h over the highest in free energy of the top and the two sides, with no tunnelling, diffusion or count of equivalent paths. Where two fragments meet, a constant is per site, and is to be multiplied by both coverages. The adsorbate's atoms vibrate harmonically on a rigid slab, with imaginary modes and those under 50 cm⁻¹ raised to that, which understates the entropy of what is loosely bound. They leave out the layer's own vibrations and the entropy of its arrangements. The products apart have no energy here, so no rise to them is counted.", "°C": [200, 300, 400], "forward": {"rev-vdW-DF2_zero_point_change_to_the_top_eV": 0.02, "rev-vdW-DF2_prefactor_over_the_top_at_300_°C_per_s": "1.2e+13", "log10_rate_constant_per_s": {"rev-vdW-DF2": [2.9, 4.7, 5.9], "r²SCAN+rVV10": [3.4, 5.1, 6.3], "optB88-vdW": [3.2, 4.9, 6.1], "RPBE": [5.9, 7.2, 8.0], "range": [3.0, 2.5, 2.1], "range_without_RPBE": [0.5, 0.4, 0.4]}}}, "in_rev-vdW-DF2": {"apart": {"Ru(Me-amd)2(CO)2*": "Ru to 1 Al; N to 1 Al; C to 1 Al (×2); O to 1 Al (×2)", "H*": "H to 1 Al"}, "along_the_path": {"before": {"eV_against_the_top_on_the_structures_mesh": -0.19, "parting_Ru1–N27_Å": 2.21, "forming_N21–H36_Å": 3.12, "bonded": "N to 1 Al; O to 1 Al (×2); C to 2 Al; H to 1 Al and 1 Ru"}, "top": {"eV_against_the_top_on_the_structures_mesh": 0.0, "parting_Ru1–N27_Å": 2.21, "forming_N21–H36_Å": 2.62, "bonded": "N to 1 Al; O to 1 Al (×2); C to 2 Al; H to 1 Al and 1 Ru"}, "after": {"eV_against_the_top_on_the_structures_mesh": -0.65, "parting_Ru1–N27_Å": 2.35, "forming_N21–H36_Å": 2.52, "bonded": "N to 1 Al (×2); O to 1 Al (×2); C to 1 Al; H to 1 Al and 1 Ru"}}, "at_the_top": {"bonds_to_the_slab_Å": {"N27–Al(s)": [2.04], "O33–Al(s)": [2.08], "C34–Al(s)": [2.0, 2.54], "O35–Al(s)": [1.87], "H36–Ru(s)": [1.65], "H36–Al(s)": [1.99]}, "own_bonds_Å": {"Ru1–N6": 2.04, "C2–N6": 1.45, "N6–C7": 1.34, "C7–C8": 1.5, "Ru1–N12": 2.36, "C7–N12": 1.33, "N12–C13": 1.45, "Ru1–N21": 2.46, "C17–N21": 1.46, "Ru1–C22": 2.54, "N21–C22": 1.31, "C22–C23": 1.49, "Ru1–N27": 2.21, "C22–N27": 1.41, "N27–C28": 1.48, "Ru1–C32": 1.78, "C32–O33": 1.21, "Ru1–C34": 1.92, "C34–O35": 1.3}, "bader_charge_e": -2.19, "bader_charges_e": {"Ru1": 1.07, "C2": 0.37, "N6": -1.11, "C7": 1.02, "C8": 0.01, "N12": -1.15, "C13": 0.36, "C17": 0.31, "N21": -1.15, "C22": 0.92, "C23": 0.0, "N27": -1.26, "C28": 0.29, "C32": 0.73, "O33": -1.29, "C34": 0.0, "O35": -1.28}, "work_function_eV": {"the_layer_alone": 5.13, "with_it": 4.06}, "wavenumbers_cm-1": "93i 31 33 44 52 61 71 75 82 96 113 117 129 135 147 159 168 190 200 202 208 228 233 237 252 285 303 313 331 338 369 373 417 437 504 512 531 533 542 548 572 578 591 605 679 778 778 793 816 924 938 995 1006 1010 1041 1069 1076 1080 1090 1094 1110 1112 1133 1138 1189 1230 1268 1335 1346 1382 1384 1388 1398 1406 1408 1419 1421 1422 1432 1436 1441 1445 1450 1451 1456 1486 1528 1533 1672 1812 2870 2889 2900 2911 2911 2951 2955 2968 2970 2976 2989 3014 3019 3024 3028 3034 3052 3057", "to_the_nearest_spectators_Å": ["H30–H(l) 2.02", "H25–H(l) 2.19", "H5–H(l) 2.58"], "structure_Å": "Ru1 0.00 0.00 2.90; C2 1.17 -2.54 4.39; H3 0.98 -3.15 5.30; H4 2.26 -2.34 4.33; H5 0.88 -3.15 3.53; N6 0.40 -1.32 4.40; C7 0.17 -0.54 5.47; C8 0.48 -0.96 6.88; H9 0.56 -2.05 6.98; H10 -0.29 -0.60 7.57; H11 1.44 -0.52 7.20; N12 -0.34 0.64 5.15; C13 -0.53 1.66 6.16; H14 -1.27 1.37 6.93; H15 -0.91 2.58 5.69; H16 0.40 1.92 6.68; C17 -3.39 -0.99 3.24; H18 -4.42 -0.72 2.95; H19 -3.27 -0.81 4.32; H20 -3.25 -2.06 3.04; N21 -2.41 -0.25 2.46; C22 -2.29 1.05 2.62; C23 -3.17 1.87 3.51; H24 -2.82 1.78 4.55; H25 -4.20 1.50 3.45; H26 -3.17 2.94 3.24; N27 -1.19 1.60 1.95; C28 -0.75 2.91 2.49; H29 -0.64 2.87 3.58; H30 -1.41 3.74 2.20; H31 0.25 3.13 2.08; C32 1.59 0.67 2.43; O33 2.56 1.15 1.89; C34 0.15 -1.31 1.50; O35 -0.64 -2.34 1.58; H36 -1.29 -0.54 0.11; Al(s) -1.15 1.48 -0.08; Al(s) 2.97 1.33 -0.14; Al(s) 1.01 -0.80 -0.23; Al(s) -1.04 -2.81 -0.18; Ru(s) -1.15 -0.66 -1.53; Al(s) -3.25 -0.62 -0.25; H(l) -1.18 5.62 1.52; H(l) -5.30 1.40 1.55; H(l) 1.03 -4.79 1.54"}}, "notes": ["Some of the clean face's values are from a cell of another width."], "run_times": ["a search for a fragment's layers with the learned potential PET-MAD (164 atoms): 2,407 s on 16 vCPUs (Intel Xeon).", "anneals by molecular dynamics, and relaxations with a learned potential, and not DFT (148 atoms): 83 s on one shared H100.", "relaxations with a learned potential, and not DFT (148 atoms): 1 s on one shared H100.", "rev-vdW-DF2 relaxation of a slab in our DFT code, 4 runs (148 atoms): 71 to 135 s each on 16 vCPUs (AMD EPYC, Intel Xeon).", "rev-vdW-DF2 single point on a slab in our DFT code, with a search for lower electronic states, 4 runs (148 to 184 atoms): 125 to 487 s each on 16 vCPUs (AMD EPYC, Intel Xeon).", "a search for a fragment's poses with the learned potential PET-MAD (161 atoms): 1,604 s on 16 vCPUs (AMD EPYC).", "a search for a step's saddles with the learned potential PET-MAD, 3 runs (162 to 184 atoms): 6,746 to 10,122 s each on 16 vCPUs (AMD EPYC, Intel Xeon).", "a search for a fragment's poses among spectators with the learned potential PET-MAD (183 atoms): 2,021 s on 16 vCPUs (AMD EPYC).", "rev-vdW-DF2 search for a saddle and its ends in our DFT code, with the learned potential PET-MAD choosing the steps, 2 runs (184 atoms): 12,069 to 17,928 s each on 16 vCPUs (Intel Xeon).", "r²SCAN+rVV10 single point on a slab in our DFT code, with a search for lower electronic states, 2 runs (148 to 184 atoms): 292 to 305 s each on 16 vCPUs (AMD EPYC).", "optB88-vdW single point on a slab in our DFT code, with a search for lower electronic states, 2 runs (148 to 184 atoms): 82 to 144 s each on 16 vCPUs (AMD EPYC, Intel Xeon).", "RPBE single point on a slab in our DFT code, with a search for lower electronic states, 2 runs (148 to 184 atoms): 68 to 101 s each on 16 vCPUs (AMD EPYC).", "rev-vdW-DF2 relaxation of a held top in our DFT code, with the learned potential PET-MAD choosing the steps (184 atoms): 119 s on 16 vCPUs (AMD EPYC).", "rev-vdW-DF2 force constants of an adsorbate by finite differences in our DFT code, 6 runs (184 atoms): 1,274 to 3,324 s each on 16 vCPUs (AMD EPYC, Intel Xeon)."]}